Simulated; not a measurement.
{"formula": "Li2MnUTe4", "space_group": "P2/m", "property": "magnetic ground state among collinear orders", "method": {"name": "r²SCAN+rVV10", "program": "dft", "known_error": "On compounds of Ce, Yb and the actinides in our tests, it told rightly whether a magnet has a net moment or is an antiferromagnet in 29 of 41, and gave moments to 30 of 43 that have no magnetic order. Its competing phases and elements may have used any of our builds. Put on one zero, their energies agreed within 0.13 meV per atom in nine of ten, but about one magnetic run in fifty ended in another state."}, "notes": ["The moments are spins alone, and a site's is that within a sphere whose radius is about 0.4 of its atom's shortest bond.", "A label such as Te1 counts that element's sites, in the structure's order.", "The values with spin–orbit coupling rest on a further run, with no atom moved and the spins started along c. All the others leave it out. A small change in an actinide's spin doesn't show that the coupling matters little.", "The polarisation is averaged over about 0.1 eV.", "A partly filled 5f shell has several states in r²SCAN, and a calculation can end in one that is up to 0.1 eV per atom above the lowest, with another gap and another ranking of the magnetic orders. In our tests, r²SCAN's volumes for metals with moments on uranium ran from 4% too small to 7% too large.", "The moments on uranium are the spins alone, without the orbital moment, which opposes the spin and is usually as large or larger. The real moments on uranium, and their order, may be quite different, and in many such metals they vanish.", "r²SCAN+rVV10 can give a metal moments that are too large, or that the real one lacks, and can choose the wrong order."], "caution": "Some of these results are doubtful; see the notes after them.", "structure": {"cell": {"a": 7.285, "b": 4.274, "c": 7.339, "beta": 109.33}, "sites": [["Li", "1a", 0, 0, 0], ["Li", "1e", 0.5, 0.5, 0], ["Mn", "1f", 0, 0.5, 0.5], ["U", "1g", 0.5, 0, 0.5], ["Te", "2m", 0.2353, 0, 0.7414], ["Te", "2n", 0.2406, 0.5, 0.2425]], "relaxed_in": "r²SCAN+rVV10", "starting_structure": "a calculated one from the Alexandria database"}, "values": {"magnetic_order": "ferromagnetic", "kind_of_order_is_decided_in_this_method": false, "net_moment_μB_per_formula_unit": 7.0, "magnetisation_T": 0.38, "site_moments_μB": {"Mn": 4.48, "U": 2.27, "Te1": -0.03, "Te2": -0.06}, "spin_polarisation_at_fermi_level_percent": 100, "whole_band_gap_of_the_insulating_spin_eV": 1.64, "with_spin_orbit": {"sizes_of_spin_moments_μB": {"Mn": 4.48, "U": 2.12}, "net_spin_moment_μB_per_formula_unit": 6.93}, "without_it_on_the_same_k_points": {"sizes_of_spin_moments_μB": {"Mn": 4.48, "U": 2.27}, "net_spin_moment_μB_per_formula_unit": 7.0}, "list_of_orders": [{"order": "spins opposed in none of the Mn–U pairs at 4.22 Å, none of the Mn–Mn pairs at 4.27 Å and all at 7.34 Å", "energy_meV_per_magnetic_atom": -0.9}, {"order": "parallel spins", "energy_meV_per_magnetic_atom": 0}, {"order": "spins opposed in 1/4 of the Mn–U pairs at 4.22 Å, half of the Mn–Mn pairs at 4.27 Å and all at 7.34 Å", "energy_meV_per_magnetic_atom": 9.0}, {"order": "spins opposed in all of the Mn–U pairs at 4.22 Å, none of the Mn–Mn pairs at 4.27 Å and all at 7.34 Å", "energy_meV_per_magnetic_atom": 24}, {"order": "Mn opposed to U (spins opposed in all of the Mn–U pairs at 4.22 Å, none of the Mn–Mn pairs at 4.27 Å and none at 7.34 Å)", "energy_meV_per_magnetic_atom": 33}]}, "ground_state": {"method": "r²SCAN+rVV10", "program": "dft", "energy_above_hull_meV_per_atom": 48}, "notes_on_the_results": {"notes": ["By their coarse meshes of k-points, the list's energies can be several meV off.", "The magnetic order is undecided, since the lowest states are too close to rank with confidence. One of them has opposed spins and no net moment, and the values are for another.", "This is the lowest state found from 11 collinear starts. The list's distances and energies, per Mn or U atom, are from rougher runs with fewer k-points, on the structure relaxed from parallel spins. With the two compared states relaxed and with the full k-points, the best other state lies 0.9 meV per Mn or U atom higher. The list leaves out further states, from +11.4 up.", "It is a half-metal, with its gap in the minority spin. DFT can miss strong correlation in the 5f bands of uranium, so the real states at the Fermi level may be quite different."]}}